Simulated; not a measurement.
{"formula": "Ge4SeS3", "space_group": "P-1", "property": "quasiparticle band gap", "method": {"name": "G₀W₀ from r²SCAN, without phonons or spin–orbit coupling, but for the values that name the coupling", "program": "dft", "known_error": "In our tests on 44 semiconductors without heavy atoms, none an oxide, G₀W₀ from r²SCAN missed the measured band gap by 0.15 eV on average, and was more often too wide."}, "notes": ["For the gap with spin–orbit coupling, each band edge is moved as the coupling moves it in r²SCAN.", "The DFT code gives the quasiparticle levels, and our own scripts extrapolate them in plane waves and k-points and interpolate them onto a denser mesh of k-points.", "Coordinates of k are in the reciprocal axes of the conventional cell."], "caution": "Some of these results are doubtful; see the notes after them.", "values": {"band_gap_eV": 1.81, "gap_type": "direct, or nearly so", "valence_top_at": "Γ", "conduction_bottom_at": "Γ", "least_direct_gap_eV": 1.81, "numerical_error_eV": 0.06, "quasiparticle_weight_at_valence_top": 0.76, "quasiparticle_weight_at_conduction_bottom": 0.78, "gap_between_the_same_states_in_r²SCAN_eV": 1.26, "gap_between_the_same_states_with_bare_exchange_eV": 6.3, "band_gap_with_spin_orbit_eV": 1.81, "least_direct_gap_with_spin_orbit_eV": 1.81}, "structure": {"cell": {"a": 5.772, "b": 5.772, "c": 11.264, "alpha": 101.97, "beta": 101.65, "gamma": 101.43}, "sites": [["Ge", "2i", 0.114, 0.2517, 0.117], ["Ge", "2i", 0.2436, 0.624, 0.6295], ["Ge", "2i", 0.2426, 0.8628, 0.3712], ["Ge", "2i", 0.3783, 0.2492, 0.8776], ["Se", "2i", 0.2989, 0.2984, 0.3498], ["S", "2i", 0.194, 0.2135, 0.6569], ["S", "2i", 0.2077, 0.6945, 0.1495], ["S", "2i", 0.2967, 0.8087, 0.8512]], "relaxed_in": "r²SCAN+rVV10", "starting_structure": "an ordered model of a disordered alloy, made by putting other elements into a structure from the Materials Project or the Crystallography Open Database and relaxing it with the learned potential PET-OMat"}, "ground_state": {"method": "r²SCAN+rVV10", "program": "dft", "energy_above_hull_meV_per_atom": 27, "band_gap_eV": 1.24, "magnetic_order": "none"}, "notes_on_the_results": {"notes": ["G₀W₀ starts from r²SCAN without rVV10, whose gap on this structure is 1.26 eV.", "Other k-points, in another valley or along a flat band, lie so near an edge in energy that whether the gap is direct is too close to tell. Taken at face value, the conduction band is 0.01 eV higher at a point near k = (0.35, 0.33, −0.49) than at Γ.", "On 18 k-points, with the screening and the empty bands cut off at 100 eV, G₀W₀'s gap is an unconverged 1.61 eV. Extrapolating the mesh, from 9 and 18 points, changes that by +0.03 eV. Extrapolating the basis, by runs with harder PAW files and cutoffs of up to 260 eV on a coarser mesh, and by a remainder that is fitted to higher cutoffs in small cells, changes it by +0.17 eV. The numerical error is about ±0.06 eV, mostly from the basis.", "Spin–orbit coupling changes r²SCAN's gap by under 0.02 eV."]}, "run_times": {"this_property": ["G₀W₀@r²SCAN quasiparticle energies with their ground state, 3 runs (16 atoms): from 15 s (9 k-points, 880 bands, 100 eV screening cutoff) to 36 s (4 k-points, 1,765 bands, 165 eV screening cutoff) on 16 vCPUs (AMD EPYC), summing to 77 s.", "G₀W₀@r²SCAN quasiparticle energies with their ground state, 2 runs (16 atoms, 4 k-points): 28 s (880 bands, 100 eV screening cutoff) and 65 s (940 bands, 105 eV screening cutoff) on 4 vCPUs.", "G₀W₀@r²SCAN quasiparticle energies with their ground state (16 atoms, 4 k-points, 3,404 bands, 260 eV screening cutoff): 3.0 min on 60 vCPUs (Intel Xeon).", "r²SCAN+rVV10 single point with band energies (16 atoms, 32 k-points, bands at 11 k-points): 6 s on 16 vCPUs (AMD EPYC).", "r²SCAN single point, 2 runs (16 atoms): 17 s (32 k-points) and 72 s (120 k-points) on 4 vCPUs (Intel Xeon).", "r²SCAN single point with band energies (16 atoms, 32 k-points, bands at 139 k-points): 3 s on one H100 GPU.", "r²SCAN single point with band energies, 2 runs (16 atoms, 32 k-points): 23 s (bands at 15 k-points) and 28 s (bands at 52 k-points) on 4 vCPUs (Intel Xeon 6975P-C).", "r²SCAN+SOC single point with band energies (16 atoms, 32 k-points, with a search for the band edges over many further k-points): 18 s on 16 vCPUs (AMD EPYC).", "Together these used 3.7 vCPU-hours and 3 s of an H100."]}}